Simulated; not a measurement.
{"formula": "TlCaIO6", "space_group": "P-31c", "property": "orbital make-up of the electronic states", "method": {"name": "r²SCAN, with Löwdin's projections of the states", "program": "our DFT code", "known_error": "In our tests on 61 crystals, our DFT code and VASP agreed within 0.05 eV on a centre and 1 point on a share nine times in ten, but another choice of orbitals often changes a share by 10 to 60% of itself, and typically moves a centre by 0.1 eV, or by 0.3 for an early metal's d and 0.7 for a metal's p."}, "notes": ["Our DFT code projects the states on free atoms' orbitals, made orthogonal by Löwdin's method, and our own script averages over energy, so counts and shares are approximate.", "A shell's centre is the mean energy of the middle 80% of its filled states, over all its element's atoms, and its marks are the means around their 10% and 90% points. Its count includes its share of the bonds, so a formally empty shell has one too.", "What a shell has below the lowest energy that is counted, as in the 2s bands of N, O and F, is left out, so its count can be short.", "Energies are from the valence-band top, and states are counted down to −12 eV, or −17 for Tl 6s. A shell may have gaps between its marks, so its centre is a mean and needn't be a level. Weight in a distant band can pull a mark far out, and the centre too.", "The shares of the highest filled and the lowest empty state are means over any states that are degenerate with them. Those within 0.3 eV can differ, since a flatter band nearby can outweigh that state.", "The empty d shell of Ca is projected on for the shares, and not for the counts.", "The d shell of Ca is wide enough to take in part of the neighbours' states, so its weight in the filled states can be too high.", "These states are calculated without spin–orbit coupling, which would split I 5p and Tl 6p.", "The remaining notes are on the crystal's structure and ground state.", "The gap in r²SCAN is typically 20 to 30% too narrow, by our tests."], "caution": "Some of these results are doubtful; see the notes after them.", "values": {"filled_shells": {"Tl 6s": {"electrons_per_atom": 0.8, "centre_eV": -5.38, "lower_mark_eV": -7.1, "upper_mark_eV": -4.6}, "Tl 6p": {"electrons_per_atom": 0.7, "centre_eV": -3.19, "lower_mark_eV": -6.4, "upper_mark_eV": -1.5}, "I 5p": {"electrons_per_atom": 1.4, "centre_eV": -5.73, "lower_mark_eV": -6.6, "upper_mark_eV": -5.3}, "O 2p": {"electrons_per_atom": 5.0, "centre_eV": -2.2, "lower_mark_eV": -5.9, "upper_mark_eV": -0.2}}, "shares_within_0.3_eV_of_the_valence_band_top_percent": {"O 2p": 95, "Ca 3d": 1, "the rest": 3}, "shares_within_0.3_eV_of_the_conduction_band_bottom_percent": {"O 2p": 34, "Tl 6s": 23, "the rest": 42}, "shares_of_the_highest_filled_state_percent": {"O 2p": 96, "Ca 3d": 1, "the rest": 3}, "shares_of_the_lowest_empty_state_percent": {"O 2p": 30, "Tl 6s": 23, "the rest": 47}}, "structure": {"cell": {"a": 5.497, "c": 9.611}, "sites": [["Tl", "2c", "1/3", "2/3", 0.25], ["Ca", "2b", 0, 0, 0], ["I", "2d", "2/3", "1/3", 0.25], ["O", "12i", 0.0502, 0.3866, 0.6374]], "relaxed_in": "r²SCAN", "starting_structure": "a calculated one from the Alexandria database"}, "ground_state": {"method": "r²SCAN", "program": "our DFT code", "energy_above_hull_meV_per_atom": 8, "magnetic_order": "none"}, "notes_on_the_results": {"notes": ["The rest of the states lies in shells that aren't named, such as most elements' outer s, or in no orbital, as between the atoms. At the conduction-band bottom it is so large that the named shells are a poor description. Most metals' empty p shells aren't projected on, so their neighbours' counts and shares take in part of that weight."]}, "run_times": {"this_property": ["Our DFT code, r²SCAN single point with density of states, 2 runs (18 atoms, 108 k-points, 864-point k-mesh for the density of states): 24 to 27 s each on 16 vCPUs (Intel Xeon).", "Of these, the runs added for the analysis of the shells (methods run: r²SCAN) used 6.4 vCPU-minutes.", "Of these, the runs added for the analysis of the band edges (methods run: r²SCAN) used 7.2 vCPU-minutes.", "A calculation may also rest on runs that weren't added for it."]}}